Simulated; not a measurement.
{"formula": "Ni2FePdO6", "space_group": "R3", "property": "lattice thermal conductivity", "of": {"temperature_K": 300}, "method": {"name": "the phonons' Boltzmann equation with three-phonon, four-phonon and isotope scattering but none by electrons or spins, and wave-like tunnelling between branches, on forces from r²SCAN+U", "program": "The DFT code, phono3py 4.13 and FourPhonon 1.3, with our own scripts for the force constants", "known_error": "In our test on six metals, against the lattice's part in published calculations that have the electrons' scattering, three came within 15% and three were about 2 to 4 times too high, and four carbides and nitrides that we checked for their high values were 4 to 9 times too high."}, "notes": ["Ni and Pd are ordered here on sites with like surroundings, over which a real sample may mix them at random. The conductivity is the ordered model's. Scattering by disorder is left out, so the disordered alloy's may be several times lower, above all where it mixes unlike masses.", "The conductivity is a mean over directions, for the perfect lattice as it is at 0 K, whether or not that survives to this temperature.", "The force constants were fitted to the forces in 142 randomly displaced supercells, without the long-range forces of Born charges, which need a gap.", "The forces are those of the ferrimagnetic state that was calculated, at 0 K. Heat that the spins carry is left out, and so is their scattering of phonons. That scattering would lower the lattice's part, above all where the spins are disordered.", "The strongest bonds set the cubic forces' share, which says little of a loosely held atom.", "The carriers' medians are weighted by the heat that each mode carries, and that of the free path needn't be the product of the other two. These medians follow whichever modes still carry the heat, so more scattering can raise them.", "Branches are counted from the lowest at each wavevector.", "The phonons' mesh has 1,089 wavevectors, and a listed mode's share of the heat is that of all its equivalent wavevectors together. The modes nearest Γ also stand for the longer waves that the mesh misses, so their shares, and those of the lowest frequencies, depend on the mesh.", "Tunnelling between branches is in the conductivity, and is left out of the shares of the heat and of the medians.", "An element's sites are numbered in the order in which the structure lists them.", "The heat capacity and the diffusivity too are the vibrations' alone.", "The supercells' electrons are smeared by 0.2 eV, which weakens any anomaly that comes from the Fermi surface.", "Wavevectors q are in the reciprocal axes of the conventional cell.", "The remaining notes are on the crystal's structure and ground state.", "r²SCAN+U can choose the wrong magnetic order, or give one to a crystal that really has none."], "caution": "Some of these results are doubtful; see the notes after them.", "structure": {"cell": {"a": 5.042, "c": 13.654}, "sites": [["Ni", "3a", 0, 0, 0], ["Ni", "3a", 0, 0, 0.2986], ["Fe", "3a", 0, 0, 0.5023], ["Pd", "3a", 0, 0, 0.8018], ["O", "9b", 0.003, 0.305, 0.3977], ["O", "9b", 0.0286, 0.6658, 0.5649]], "relaxed_in": "r²SCAN+U (U = 2.4 eV on Ni and 2.5 eV on Fe)", "starting_structure": "a calculated one, made by putting other elements into a structure from the Materials Project or the Crystallography Open Database and relaxing it with the learned potential PET-OMat"}, "values": {"conductivity_W_per_m_K": 15, "conductivity_by_axis_W_per_m_K": {"a": 15, "b": 15, "c": 15}, "isotopically_pure_conductivity_W_per_m_K": 15, "conductivity_in_100_nm_grains_W_per_m_K": 8.6, "frequency_below_which_heat_is_carried_in_100_nm_grains_cm-1": {"50%": 107, "90%": 227}, "percent_of_heat_by_the_lowest_three_branches_in_100_nm_grains": 79, "lattice_thermal_diffusivity_mm2_per_s": 4.8, "isochoric_heat_capacity_MJ_per_m3_K": 3.18, "heat_carriers": {"median_free_path_nm": 64, "median_speed_km_per_s": 3.5, "median_lifetime_ps": 17, "percent_of_heat_capacity_that_carries_half_the_heat": 0.86}, "frequency_below_which_heat_is_carried_cm-1": {"50%": 82, "90%": 181}, "percent_of_heat_by_frequency_cm-1": {"0 to 50": 25, "50 to 75": 22, "75 to 100": 17, "100 to 125": 15, "125 to 150": 7, "150 to 175": 4, "175 to 200": 2, "200 to 225": 3, "225 to 250": 2, "over 250": 3}, "percent_of_heat_by_branch": {"1": 25, "2": 30, "3": 33, "4": 2, "5": 1, "6": 1, "7 to 30": 8}, "modes_that_carry_the_most_heat": [{"branch": 3, "at": "q = (1/11, 0, 0)", "equivalent_wavevectors": 6, "frequency_cm-1": 49, "speed_km_per_s": 6.9, "lifetime_ps": 69, "percent_of_heat": 8.2}, {"branch": 3, "at": "q = (0, 0, 1/3)", "equivalent_wavevectors": 2, "frequency_cm-1": 53, "speed_km_per_s": 6.4, "lifetime_ps": 100, "percent_of_heat": 4.7}, {"branch": 2, "at": "q = (1/11, 0, 0)", "equivalent_wavevectors": 6, "frequency_cm-1": 27, "speed_km_per_s": 3.9, "lifetime_ps": 76, "percent_of_heat": 2.8}, {"branch": 3, "at": "q = (1/11, 0, 1/3)", "equivalent_wavevectors": 6, "frequency_cm-1": 72, "speed_km_per_s": 6.5, "lifetime_ps": 24, "percent_of_heat": 2.5}, {"branch": 3, "at": "q = (1/11, 1/11, 0)", "equivalent_wavevectors": 6, "frequency_cm-1": 84, "speed_km_per_s": 6.7, "lifetime_ps": 28, "percent_of_heat": 2.5}, {"branch": 2, "at": "q = (0, 1/11, 1/3)", "equivalent_wavevectors": 6, "frequency_cm-1": 40, "speed_km_per_s": 3.9, "lifetime_ps": 61, "percent_of_heat": 2.3}, {"branch": 1, "at": "q = (0, 1/11, 1/3)", "equivalent_wavevectors": 6, "frequency_cm-1": 36, "speed_km_per_s": 3.4, "lifetime_ps": 68, "percent_of_heat": 2.0}, {"branch": 3, "at": "q = (0, 1/11, 1/3)", "equivalent_wavevectors": 6, "frequency_cm-1": 71, "speed_km_per_s": 6.5, "lifetime_ps": 19, "percent_of_heat": 2.0}], "heat_capacity_weighted_anharmonic_linewidth_percent_of_frequency": 1.2, "cubic_forces_at_classical_thermal_displacements_percent_of_harmonic": 15, "four_phonon_percent_of_heat_carrying_phonons_scattering": 2, "tunnelling_percent_of_conductivity": 2}, "ground_state": {"method": "r²SCAN+U", "program": "dft", "energy_above_hull_meV_per_atom": 55, "magnetic_order": "ferrimagnetic", "kind_of_order_is_decided_in_this_method": false}, "notes_on_the_results": {"notes": ["In r²SCAN+U the crystal has no gap, or one of under 0.1 eV. Heat that electrons carry, which is most of a good metal's, is left out, and so is their scattering of phonons. In our test, InAs, InSb and black phosphorus, whose calculated gaps are under 0.1 eV, came within 13% of their measured conductivities. Cu, TiC and θ-TaN came within 15% of the lattice's part in published calculations that have that scattering, but W was 4 times as high. Al was about 2 to 3.5 times as high as published even without it. TiN, HfN, TaC and NbC, which were checked for their high values, were 4 to 9 times as high as published lattice parts.", "The conductivity would be 2% higher without four-phonon scattering, and unchanged in the relaxation-time approximation.", "Our own correction for the longest sound waves, which phono3py's mesh samples poorly, gives 13% of the conductivity.", "The grains' walls are taken to scatter every phonon. The conductivity in grains includes 0.27 W/(m K) of tunnelling, which was calculated again with the walls' scattering added to the modes' widths.", "By the fitted force constants, the lowest optical mode at Γ is 181 cm⁻¹, moving the atoms mostly along c, with 44% of its kinetic energy on Fe, 30% on Ni (18% on Ni2 and 12% on Ni1) and 21% on Pd; and the lowest mode of the waves that double the cell, at q = (0, 0, 3/2), is 117 cm⁻¹, moving the atoms mostly perpendicular to c, with 45% of its kinetic energy on Pd, 28% on Fe and 23% on O (13% on O2). A mode can be low because its atoms are heavy, so these shares needn't show which atom is held most loosely.", "A separate calculation of its harmonic spectrum, by frozen waves, found no imaginary mode at its own wavevectors.", "The remaining notes are on the crystal's structure and ground state.", "The magnetic order is undecided, since the lowest states are too close to rank with confidence.", "Against the structure on which the magnetic orders were first compared, the lowest one's relaxation shifts atoms by up to 0.08 Å.", "The Fe ions lie on a symmetry axis and, by a rough count from the net moment, may have their d level partly filled, and no run started from a Jahn–Teller distortion that alternates from ion to ion. So r²SCAN+U could have missed a gap that needs such a distortion, or an order of the orbitals or charges.", "The crystal comes out as a metal with its U, which suits insulators: a U favours moments, and an order of charges or orbitals that would open a gap can be missed."]}, "run_times": {"this_property": ["Drawing of randomly displaced supercells: 2 s on 4 vCPUs (AMD EPYC).", "r²SCAN+U single point, 146 runs (spin-polarised): from 23 s (30 atoms, 60 k-points) to 2.8 min (50 atoms, 98 k-points) on 16 vCPUs, summing to 2.6 h.", "phono3py and FourPhonon, phonon Boltzmann transport with three-phonon scattering and randomly sampled four-phonon processes, after a fit of force constants to given forces (10 atoms, 1,089 three-phonon q-points): 5.5 min on 16 vCPUs (AMD EPYC).", "Together these used 43 vCPU-hours."]}}